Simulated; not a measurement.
{"formula": "Sr2Zn2As3", "space_group": "C2/m", "property": "point defect", "of": {"defect": "C on As's site", "site": ["As", "4i", 0.109, 0, 0.9563]}, "method": {"name": "HSE06 supercell at one k-point, with the atoms held where r²SCAN left them after a search in PBEsol, and corrected for its size", "program": "VASP 6.6.1, with our DFT code for the band gap and the permittivities, and pydefect 0.10.1 for the correction", "known_error": "Only two deep acceptors' levels were checked, which were 0.06 and 0.13 eV deeper than measured."}, "notes": ["Only the nearest neighbours are listed, so longer bonds may be left out.", "A shallow level's depth isn't the hybrid's own, since the model takes its mass and permittivity from the study in r²SCAN."], "caution": "Some of these results are doubtful; see the notes after them.", "values": {"host_band_gap_eV": 0.65, "stable_charges": [0, -1], "transition_levels": [{"charges": "0/-1", "above_valence_band_eV": 0.02, "below_conduction_band_eV": 0.64, "kind": "shallow acceptor"}]}, "structure": {"cell": {"a": 16.28, "b": 4.28, "c": 11.967, "beta": 126.31}, "sites": [["Sr", "4i", 0.1069, 0, 0.4505], ["Sr", "4i", 0.2337, 0, 0.8369], ["Zn", "4i", 0.0879, 0, 0.1493], ["Zn", "4i", 0.4618, 0, 0.187], ["As", "4i", 0.109, 0, 0.9563], ["As", "4i", 0.3498, 0, 0.7059], ["As", "4i", 0.4252, 0, 0.3751]], "relaxed_in": "r²SCAN", "starting_structure": "a measured one from the Crystallography Open Database"}, "ground_state": {"method": "r²SCAN", "program": "our DFT code", "energy_above_hull_meV_per_atom": 0, "magnetic_order": "none"}, "notes_on_the_results": {"notes": ["Charges from +1 to −1 were calculated, in a supercell of 56 atoms whose images lie 10.4 Å apart. There, at one mean-value k-point, away from Γ, VASP relaxed ten defect structures with PBEsol, and then, with r²SCAN, the best at each charge that the defect held. A relaxation stops, often at its first step in the second functional, once it is predicted to gain under 4 meV more in the first or 8 meV in the second, and that gain is counted. One that runs out of steps may have up to 50 meV left. The size correction (after Kumagai and Oba) uses a static permittivity of 16.5 to 18.8 by axis, from our DFT code's perturbation theory with r²SCAN. That functional gives this crystal a direct gap of only 0.40 eV, so the permittivity is a rough one, from a coarse k-mesh that avoids the points of high symmetry. Of three sites it is on the one that is lowest at a charge of −1, by 0.48 and 0.79 eV in PBEsol. Its other charges were started only there, and on another site its levels may differ.", "VASP then ran HSE06 on two of the defect's structures and on the perfect cell, with the atoms held. Those are the states that were stable in r²SCAN or might become so, and the hybrid hasn't tested any other charge. The valence-band top is the perfect cell's highest level, moved by r²SCAN's step from its k-point to the true top, and the gap of 0.7 eV is HSE06's by our DFT code.", "As the Fermi level rises through the gap, the defect's charge goes from 0 to −1. (0/−1) is shallow: no deeper state of its hole was found, and a hydrogen-like model with a calculated band mass of 0.38 free-electron masses binds it by roughly 0.017 eV. No positive state was found to be stable in the gap.", "Counting from the valence-band top, the study from r²SCAN's energies, in the same gap, has (0/−1) shallow, about 0.017 eV from the valence-band top by a hydrogen-like model.", "At a charge of −1, it has 4 Zn at 2.12 to 2.41 Å, where As had 4 Zn at 2.53 to 2.66 Å.", "In HSE06 some of the charge is in a band at a charge of 0, so that state is left out.", "These further numbers aren't settled. A state at a charge of 0 isn't counted, since some of the charge is in a band. If it is counted, then by HSE06's own states, at 0 and −1, (0/−1) lies 0.01 eV inside the valence band. The energy of so spread a hole depends on the cell. At its one k-point, the perfect crystal's highest filled level lies 0.29 eV below the valence-band top, and the hole gains up to 0.10 eV by exchange with itself.", "The remaining notes are on the crystal's structure and ground state.", "In r²SCAN, a gap as narrow as this crystal's is often half the real one, or less."]}, "run_times": {"this_property": ["Our DFT code, r²SCAN single point (14 atoms, 36 k-points): 15 s on 4 vCPUs (AMD EPYC).", "Our DFT code, HSE06 single point with band energies (14 atoms, 54 k-points, bands at 6 k-points): 5.1 min on 16 vCPUs (AMD EPYC).", "Our DFT code, r²SCAN single point with band energies (14 atoms, 81 k-points, bands at 4 k-points): 19 s on 4 vCPUs (AMD EPYC).", "Our DFT code, r²SCAN DFPT permittivity and Born charges with their ground state (14 atoms, 30 k-points): 3.9 min on 16 vCPUs (AMD EPYC).", "Our DFT code, r²SCAN DFPT Γ-point phonons with their ground state (14 atoms, 30 k-points): 14 min on 16 vCPUs (AMD EPYC).", "pydefect, finite-size charge corrections, 10 runs: 2 to 3 s each on 4 vCPUs, summing to 21 s.", "Its runs, timed or not, include those on the perfect crystal, and the semilocal search for the defect's structures."]}}